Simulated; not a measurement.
{"formula": "LiTlMnCl4", "space_group": "P2_1/m", "property": "relaxed structure and formation energy", "method": {"name": "r²SCAN+U+rVV10 (U = 1.7 eV on Mn)", "program": "our DFT code", "known_error": "On oxides and halides with a U in our tests, it missed measured formation enthalpies by 0.03 eV per atom and volumes by 2% on average. Its competing phases and elements may have used any of our builds. Put on one zero, their energies agreed within 0.13 meV per atom in nine of ten, but about one magnetic run in fifty ended in another state."}, "notes": ["The values with spin–orbit coupling rest on a further run, with no atom moved and the spins started along c. All the others leave it out. In our tests on six compounds, our DFT code and VASP differed by 0.01 eV per atom on average in the coupling's effect on the formation energy.", "The hull is built from a list of measured and predicted phases of these elements, in the same method. Most of those were relaxed by a learned potential and then loosely by DFT, which in a few left the potential's cell as it was.", "The energies of the metals with a U, and of O₂, F₂ and Cl₂, each have a shift that is fitted to measured formation enthalpies.", "A label such as Cl1 counts that element's sites, in the structure's order.", "The formation energy is relative to bcc Li, hcp Tl, Mn's fitted energy and Cl₂'s fitted energy.", "Our list of phases has no other structure of this formula, so none was compared.", "In our tests on five chlorides and bromides, the gap in r²SCAN with a U was up to 1.5 eV too narrow.", "With spin–orbit coupling a gap in r²SCAN+U+rVV10 is usually too narrow, so it needn't be nearer the real one than the gap without.", "r²SCAN+U+rVV10 can choose the wrong magnetic order, or give one to a crystal that really has none."], "caution": "Some of these results are doubtful; see the notes after them.", "values": {"formation_energy_eV_per_atom": -1.565, "energy_above_hull_meV_per_atom": 84, "band_gap_eV": 4.3, "gap_is_direct": false, "least_direct_gap_eV": 4.38, "density_g_per_cm3": 4.09, "volume_Å3_per_atom": 23.7, "magnetic_order": "antiferromagnetic", "kind_of_order_is_decided_in_this_method": true, "net_moment_μB_per_formula_unit": 0.0, "formation_energy_with_spin_orbit_eV_per_atom": -1.538, "band_gap_with_spin_orbit_eV": 4.01, "dimensions_of_bonding": 3, "is_polar": false, "nearest_neighbours_Å": {"Li–Cl": 2.27, "Mn–Cl": 2.44, "Tl–Cl": 3.0}, "neighbours": {"Li": "4 Cl (1 at 2.27, 1 at 2.28 and 2 at 2.36 Å), 2 Mn at 3.27 and 3.31 Å and 1 Tl at 3.42 Å [LiCl₄ tetrahedron, angles 92 to 122°]", "Tl": "8 Cl at 3.00 to 3.47 Å and 1 Li at 3.42 Å [1 more Cl at 3.77 Å]", "Mn": "6 Cl at 2.44 to 2.71 Å [MnCl₆ trigonal prism]", "Cl1": "1 Li at 2.27 Å, 1 Mn at 2.44 Å and 1 Tl at 3.00 Å", "Cl2": "1 Li at 2.28 Å, 1 Mn at 2.64 Å and 3 Tl (1 at 3.43 and 2 at 3.47 Å)", "Cl3": "1 Li at 2.36 Å, 2 Mn at 2.54 and 2.71 Å and 2 Tl at 3.23 and 3.42 Å"}, "lowest_mixture_of_other_formulas": [{"formula": "TlMnCl3", "space_group": "Pnma", "share_of_atoms": 0.714, "formation_energy_eV_per_atom": -1.48, "structure_is_from": "the Materials Project"}, {"formula": "LiCl", "space_group": "Fm-3m", "share_of_atoms": 0.286, "formation_energy_eV_per_atom": -2.07, "structure_is_from": "the Materials Project"}], "energy_above_that_mixture_meV_per_atom": 84}, "structure": {"cell": {"a": 6.271, "b": 6.698, "c": 7.983, "beta": 98.38}, "sites": [["Li", "2e", 0.1422, 0.25, 0.317], ["Tl", "2e", 0.3046, 0.25, 0.9257], ["Mn", "2e", 0.6691, 0.25, 0.4428], ["Cl", "2e", 0.0434, 0.25, 0.5795], ["Cl", "2e", 0.8155, 0.25, 0.1495], ["Cl", "4f", 0.4001, -0.0032, 0.3014]], "relaxed_in": "r²SCAN+U+rVV10 (U = 1.7 eV on Mn)", "before_relaxation": {"source": "a calculated one from the Alexandria database", "space_group": "P2_1/m", "cell": {"a": 6.311, "b": 7.72, "c": 8.527, "beta": 102.7}, "sites": [["Li", "2e", 0.2044, 0.25, 0.3227], ["Tl", "2e", 0.2903, 0.25, 0.8986], ["Mn", "2e", 0.7085, 0.25, 0.3231], ["Cl", "2e", 0.0141, 0.25, 0.5357], ["Cl", "2e", 0.8875, 0.25, 0.1049], ["Cl", "4f", 0.45, 0.0235, 0.2732]]}}, "notes_on_the_results": {"notes": ["DFT reaches this structure both by itself and after a learned potential has taken the relaxation's first steps. No distortion of lower symmetry was looked for, except any that an order of spins or orbitals brings, so the crystal may be unstable against one.", "The crystal's relaxation moved far from the starting structure.", "Through its 4 Cl, Li shares edges with 1 Tl and 2 Mn, and corners with 6 Tl and 2 Mn. Through its 8 Cl, Tl shares faces with 2 Tl and 1 Mn, edges with 1 Li and 3 Mn, and corners with 6 Li, 2 Tl and 3 Mn. Through its 6 Cl, Mn shares a face with 1 Tl, edges with 2 Li, 3 Tl and 2 Mn, and corners with 2 Li and 3 Tl.", "Occupations of the d shells' natural orbitals, out of 1 for each spin, with U = 1.7 eV on Mn: Mn, majority 1.00 × 4, 0.99 and minority 0.09, 0.07, 0.04, 0.03, 0.02.", "The band gap is indirect, from the zone-boundary point k = (0.5, 0.5, −0.5) to a point near k = (0.5, 0.38, 0). The least direct gap lies at a point near k = (0.5, 0.42, −0.5). Here k is in the reciprocal axes of the conventional cell."]}, "run_times": {"relaxation_and_ground_state": ["The learned potential PET-OMat, first guess at the structure, which DFT may not use (14 atoms): 9 s on 4 vCPUs (Intel Xeon).", "Our DFT code, r²SCAN+U+rVV10 single point, 6 runs (14 atoms, 24 k-points, spin-polarised): from 9 s (light settings) to 18 s on 4 vCPUs (Intel Xeon), summing to 78 s.", "Our DFT code, r²SCAN+U+rVV10 single point, 15 runs (spin-polarised, light settings): from 6 s (28 atoms, 12 k-points) to 16 s (28 atoms, 24 k-points) on 16 vCPUs, summing to 2.4 min.", "Our DFT code, r²SCAN+U+rVV10 relaxation, 6 runs (14 atoms, spin-polarised): from 7 s (24 k-points, 2 steps) to 74 s (24 k-points, 14 steps) on 16 vCPUs (Intel Xeon), summing to 2.8 min.", "Our DFT code, r²SCAN+U+rVV10 single point with band energies, 4 runs (14 atoms, spin-polarised): from 11 s (24 k-points, bands at 14 k-points) to 28 s (120 k-points, bands at 75 k-points) on 16 vCPUs, summing to 83 s.", "Our DFT code, r²SCAN+U+rVV10+SOC single point with band energies, 2 runs (14 atoms, 24 k-points): 18 s (bands at 14 k-points) and 26 s (with a search for the band edges over many further k-points) on 16 vCPUs (Intel Xeon).", "Together these used 2.0 vCPU-hours."]}}